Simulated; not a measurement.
{"material": "amorphous Ta₈₇Nb₁₃ oxide", "family": "optical oxide films and glasses", "design": {"base": "Ta", "second": "Nb", "second_percent": 13, "third": null, "third_percent": 0, "fourth": null, "fourth_percent": 0}, "nominal_atomic_percent": {"Nb": 3.71, "O": 71.43, "Ta": 24.86}, "method": "The learned potential PET-MAD-S 1.6 cooled 6 melts of about 98 atoms (starting temperature 4000 to 4400 K) at 87 to 97 K/ps, with its pressure corrected to DFT's, to 45% of their starting temperature, and then to 300 K in a few ps. r²SCAN+rVV10 then relaxed each glass's atoms and volume at 0 K. Springs kept the hot anions from pairing. So fast a quench leaves more disorder than a real glass has, and the composition may really crystallise or unmix. VASP then calculated the cells in r²SCAN+rVV10 at one k-point, without spin. A cell counts as relaxed if no force is over 0.15 eV/Å. A learned potential proposes how the ions follow a strain or a field, and directions in which it slides are pinned. That can leave one cell's modulus a fifth too high. The moduli are Voigt's averages, an upper bound. Neighbours are counted within 1.32 times the cation's usual distance to its three nearest anions, and their means are over the cations. The mean bond length averages each kind of bond's median. The formation energy is from the elements' crystals and molecules, whose runs had their own cutoff and k-meshes, with no correction. The electrons' responses are plain r²SCAN's. The spectrum is of independent electrons on a finer mesh, with the empty bands raised by HSE06's shift. Tauc's line is fitted where α is 30,000 to 200,000 per cm, and no gap is given where it ends well below the cells' lowest transitions. The index is at 633 nm, from ε∞ in a finite field, with that spectrum's dispersion.", "check_against_measurements": {"summary": "Against measurements on dense films and bulk glasses of oxides and oxynitrides, this method's mean error, and its root-mean-square error in a change, were: density 1% low and 5% (45 cases); Young's modulus 18% low and 21% (29 cases); index 1% high and 3% (34 cases); dielectric constant κ 3% low and 37% (76 cases); Tauc gap 13% low and 23% (31 cases, and 1 with no value). Over amorphous materials of all sorts, they were 1% high and 2% for 50 bond lengths, and 1% high and 13% for 53 coordination numbers. No formation energy or thermal conductivity was compared.", "properties": {"density": {"bar": "met", "least_change_taken_as_resolved": "12%"}, "Young's modulus": {"bar": "missed, with an error in a change of 21% (23% among films), against a bar of 11% and 64% for predicting no change", "least_change_taken_as_resolved": "26%"}, "refractive index": {"bar": "missed, with an error in a change of 4.1% among films, against a bar of 3.5% and 19% for predicting no change", "least_change_taken_as_resolved": "7%"}, "dielectric constant κ": {"bar": "missed, with an error in a change of 37% (45% among films), against a bar of 15% and 90% for predicting no change", "least_change_taken_as_resolved": "57%"}, "Tauc gap": {"bar": "missed, with an error in a change of 23%, against a bar of 9% and 39% for predicting no change", "least_change_taken_as_resolved": "26%"}, "mean bond length": {"bar": "missed, with an error in a change of 2.7% among films, against a bar of 2% and 22% for predicting no change", "least_change_taken_as_resolved": "4%"}, "mean coordination number": {"bar": "missed, with an error in a change of 13% (15% among films), against a bar of 10% and 69% for predicting no change", "least_change_taken_as_resolved": "17%"}}}, "density_g_per_cm3": {"mean": 7.05, "standard_error": 0.159, "cells": 6}, "youngs_modulus_gpa": {"mean": 89.687, "standard_error": 5.465, "cells": 6}, "refractive_index": {"mean": 2.131, "standard_error": 0.015, "cells": 4}, "static_dielectric_constant": {"mean": 21.504, "standard_error": 1.087, "cells": 4}, "tauc_gap_ev": {"mean": 4.517, "standard_error": 0.049, "cells": 4}, "mean_coordination": {"mean": 5.649, "standard_error": 0.055, "cells": 6}, "mean_bond_length_angstrom": {"mean": 1.958, "standard_error": 0.003, "cells": 6}, "formation_energy_ev_per_atom": {"mean": -3.001, "standard_error": 0.005, "cells": 6}, "reuss_lower_bound_on_youngs_modulus_gpa": 78.455, "neighbours": {"Nb": {"O": {"number": 5.545, "median_distance_angstrom": 1.96}}, "O": {"Nb": {"number": 0.29, "median_distance_angstrom": 1.96}, "Ta": {"number": 1.969, "median_distance_angstrom": 1.957}}, "Ta": {"O": {"number": 5.664, "median_distance_angstrom": 1.957}}}, "spectrum": {"note": "Near and below the gap it includes the defect states that so fast a quench leaves.", "photon_energy_ev": [3.5, 4.0, 4.5, 5.0, 5.5, 6.0, 6.5, 7.0, 7.5], "epsilon_2": [0.0, 0.0, 0.045, 0.739, 2.903, 4.858, 5.852, 5.744, 5.225]}, "notes_on_the_results": {"remarks": ["HSE06's highest filled and lowest empty levels at Γ, which may be a defect's, lie 4.55, 4.14, 4.31, 4.56 eV apart in the cells. It puts the six levels on each side of the gap 1.06 eV further apart, on average, than r²SCAN does.", "Tauc's line is fitted to the cells' mean r²SCAN spectrum of independent electrons, raised by that much, where α is 30,000 to 200,000 cm⁻¹. α first reaches 10,000 cm⁻¹ at 4.65 eV and 100,000 cm⁻¹ at 5.15 eV.", "The cells' own indices are 2.120, 2.092, 2.151, 2.160, and those cells' mean density is 7.087 g/cm³."]}, "run_times": ["melt and quench on the learned potential PET-MAD-S 1.6 (with VASP's single points, to correct its pressure), 6 runs (98 atoms): 5,402 to 9,616 s each on 4 vCPUs (AMD EPYC, Intel Xeon).", "r²SCAN+rVV10 relaxation in VASP, 6 runs (98 atoms): 438 to 1,756 s each on 16 vCPUs (AMD EPYC, Intel Xeon).", "r²SCAN response to a field in VASP, 4 runs (98 atoms): 1,403 to 4,024 s each on 16 vCPUs (AMD EPYC, Intel Xeon).", "r²SCAN+rVV10 force constants in VASP, 4 runs (98 atoms): 582 to 849 s each on 16 vCPUs (AMD EPYC).", "r²SCAN+rVV10 elastic constants in VASP, 6 runs (98 atoms): 915 to 1,708 s each on 16 vCPUs (AMD EPYC, Intel Xeon).", "HSE06 levels in VASP, 4 runs (98 atoms): 262 to 431 s each on 16 vCPUs (AMD EPYC, Intel Xeon).", "r²SCAN optical spectrum in VASP, 4 runs (98 atoms): 595 to 1,477 s each on 16 vCPUs (AMD EPYC, Intel Xeon)."]}